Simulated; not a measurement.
{"subject": "Diffusion of one Ni adatom on monolayer 1T-ZrS₂", "series": ["Adatoms on monolayer 1T-ZrS₂, in which the adatom changes", "Ni adatoms on free-standing monolayers, in which the monolayer changes"], "substrate": "The cell has Zr₁₆S₃₂ and one adatom, in 14.71 × 14.71 Å at 60°, and is 18.4 Å high. The sheet is free-standing, with no atom held, and its unstrained r²SCAN+rVV10 lattice constant is 3.678 Å. The clean slab was relaxed in each semilocal method, also from one random shake, which found nothing lower by over 0.02 eV.", "method": {"r²SCAN+rVV10": "Plane-wave PAW in the DFT code, with a cutoff of 510 eV (the middle of a smooth one), 2 × 2 k-points centred on Γ, Gaussian smearing of 0.01 eV extrapolated to zero, and a dipole correction. Spin is collinear, with a free moment. Each site and saddle is converged to 0.03 eV/Å on DFT's own forces, and each saddle's DFT curvature along its path is negative or nearly zero, unless a doubt says otherwise. Forces had an SCF tolerance of 1e-6 eV an atom, which is looser than the default. Each energy had the default, and the program's search for lower electronic states.", "rev-vdW-DF2": "Converged in the same way at its own lattice constant (-0.4%), with a cutoff of 420 eV. Its points began at r²SCAN+rVV10's, and it had no search of its own for other sites or paths.", "PBEsol": "Converged in the same way at its own lattice constant (-1.2%), with a cutoff of 420 eV. Its points began at r²SCAN+rVV10's, and it had no search of its own for other sites or paths.", "HSE06+D3(BJ)": "Single points on r²SCAN+rVV10's structures, at 420 eV, with the search for lower electronic states. D3 has its published weights, under which its coefficients can jump along a path, so the barriers are HSE06's without it. Only each route's highest saddle was repeated.", "search": "The learned potential PET-OMat-S v1.0.0 and then PET-OMAD-S v1.0.0, corrected to this case's 13 r²SCAN+rVV10 points, proposed the structures. From 8 unlike places it found 2 sites and traced 2 paths between sites. Exchange with the surface's atoms isn't covered. Every energy here is DFT's, but which sites a saddle joins, and the stability of each point in other directions, rest on that corrected potential.", "left_out": "The energies have no zero-point or thermal part, and no spin–orbit coupling. The cell is neutral, and the surface has no defects but those named."}, "known_errors": ["Against 87 measured barriers on flat faces, mostly of metals, r²SCAN+rVV10's median error is 26% (0.08 eV), more often too high than too low, which misses our mark of 20%. Between cases that share an adatom or a substrate and differ by over 0.1 eV, it has the right order in 169 of 186 pairs, with a mean error of 47% of the mean difference. The measurements have errors too, and those of different laboratories sometimes differ severalfold. Only 9 of them aren't on metals (Ge(001), Si(001), TiO2(110), graphene), and there the median error is 31% (0.09 eV), or 26% in PBEsol.", "Against 26 measured adsorption energies of metal atoms, nearly all on metals, r²SCAN+rVV10's median error is 26% (0.53 eV; always guessing the measured median gives 15%), and it binds too strongly in 21. That misses our mark of 10%.", "A harder search from other starts, begun on another potential, was made for 10 random cases of this sort. It changed 1 of 8 barriers by over 0.03 eV (+0.03 eV), and 1 more had a value in only one of the searches. Rearranged structures are only met by chance, and it met one over 0.1 eV below the usual search's lowest in none of those cases. In one its lowest site was 0.4 eV (15%) higher.", "In 5 random cases on sheets, a wider cell changed barriers by a mean of 0.01 eV (2% of their mean size) and at most 0.02 eV, and adsorption energies by a mean of 0.03 eV (1% of their mean size) and at most 0.08 eV. In 1 case the larger cell gave no barrier."], "meanings": "An adsorption energy is from the clean slab and the free atom, and is negative where the atom binds. A barrier for hopping is the highest saddle on the lowest route that was found from the adatom's lowest site to a copy of it, less that site's energy. A structure counts as rearranged, and not as a site, if an atom of the slab has left its place, or if the adatom lies over 2 Å below where it would touch the slab from above (by covalent radii).", "doubts": ["Some of these results are doubtful; see the notes after them."], "energies_eV": {"barrier for hopping, in the easiest direction": {"r²SCAN+rVV10": 1.064, "rev-vdW-DF2": 1.016, "PBEsol": 1.187, "HSE06": 0.968}, "adsorption energy": {"r²SCAN+rVV10": -4.505, "rev-vdW-DF2": -4.721, "PBEsol": -5.524, "HSE06+D3(BJ)": -3.598}}, "agreement_between_methods": ["The barrier for hopping spans 0.219 eV among these 4 methods, or 21% of their mean size.", "The adsorption energy spans 1.926 eV among these 4 methods, or 42% of their mean size.", "They agree on the sign of each energy that more than one of them gives."], "rates_per_second": {"about": "At 25, 100, 250 and 400 °C, for crossing one copy of that saddle from the site that its barrier counts from, by transition-state theory with no tunnelling or recrossing. Every method takes r²SCAN+rVV10's prefactors, which treat the adatom alone, on a held slab, as a quantum harmonic oscillator. The prefactors haven't been checked against measurements, and an error of 0.1 eV in a barrier changes a rate 49-fold at 25 °C and 5.6-fold at 400 °C.", "hopping, in the easiest direction": {"prefactor": "4.5e12, 4.5e12, 4.5e12, 4.5e12 (from vibrations of 4.9, 6.6 and 6.6 THz at the site, and 5.5 and 8.5 THz across the saddle)", "r²SCAN+rVV10": "4.7e-6, 1.9e-2, 2.5e2, 4.8e4", "rev-vdW-DF2": "3.0e-5, 8.5e-2, 7.3e2, 1.1e5", "PBEsol": "3.9e-8, 4.2e-4, 1.6e1, 5.8e3", "HSE06": "2.0e-4, 3.8e-1, 2.1e3, 2.5e5", "fastest_over_slowest": "5.0e3, 9.1e2, 1.3e2, 44"}}, "routes_in_r²SCAN+rVV10": {"barrier for hopping, in the easiest direction": "Routes of this height span the whole plane. On the corrected potential one of them has 2 moves, of 2.1 and 2.1 Å, and advances by (-3.7, 0.0) Å."}, "sites_and_saddles_in_r²SCAN+rVV10": {"lowest site": {"place": "the site above a chalcogen of the lower plane", "nearest_neighbours_A": "3 S at 2.16, 3 Zr at 2.79", "height_over_the_clean_slab's_outermost_atom_A": 0.31, "most_displaced_atom_of_the_slab": "S, by 0.09 Å", "adatom's_Bader_charge_e": 0.27, "adatom's_Hirshfeld_moment_muB": 0.0, "highest_filled_and_lowest_empty_level_at_the_sampled_k_points_from_the_vacuum_eV": {"r²SCAN+rVV10": [-6.19, -5.17], "HSE06+D3(BJ)": [-6.59, -5.0]}, "atoms_around_the_adatom_A": "Ni 0.00 0.00 0.00; S -1.85 -1.07 -0.28; S 1.85 -1.07 -0.28; S 0.00 2.14 -0.28; Zr -1.84 1.06 -1.81; Zr 1.84 1.06 -1.81; Zr 0.00 -2.13 -1.81; S 0.00 0.00 -3.28"}, "saddle of the hop": {"energy_over_the_lowest_site_eV": 1.064, "place": "0.8 Å from the site above Zr", "nearest_neighbours_A": "2 S at 2.08, 1 Zr at 2.43", "height_over_the_clean_slab's_outermost_atom_A": 0.58, "most_displaced_atom_of_the_slab": "Zr, by 0.26 Å", "adatom's_Bader_charge_e": 0.26, "adatom's_Hirshfeld_moment_muB": 0.0, "highest_filled_and_lowest_empty_level_at_the_sampled_k_points_from_the_vacuum_eV": {"r²SCAN+rVV10": [-5.99, -5.09], "HSE06+D3(BJ)": [-6.45, -4.93]}, "adatom's_rough_share_of_the_motion_along_the_path": 0.9, "atoms_around_the_adatom_A": "Ni 0.00 0.00 0.00; S 1.20 1.63 -0.51; S -0.81 -1.85 -0.51; Zr -0.74 0.43 -2.28; S -2.48 1.43 -0.62; S 3.01 -1.74 -0.51; Zr 2.95 0.40 -1.92; Zr 1.13 -2.76 -1.92; S 1.21 -0.70 -3.46"}, "other site 1": {"energy_over_the_lowest_site_eV": 0.698, "place": "the site above Zr", "nearest_neighbours_A": "3 S at 2.18, 1 Zr at 2.37", "height_over_the_clean_slab's_outermost_atom_A": 0.51, "most_displaced_atom_of_the_slab": "Zr, by 0.42 Å", "adatom's_Bader_charge_e": 0.34, "adatom's_Hirshfeld_moment_muB": 0.0, "highest_filled_and_lowest_empty_level_at_the_sampled_k_points_from_the_vacuum_eV": {"r²SCAN+rVV10": [-5.79, -5.07]}, "atoms_around_the_adatom_A": "Ni 0.00 0.00 0.00; S 1.83 1.06 -0.53; S -1.83 1.06 -0.53; S 0.00 -2.11 -0.53; Zr 0.00 0.00 -2.37; S 0.00 2.24 -3.48; S 1.94 -1.12 -3.48; S -1.94 -1.12 -3.48; Zr 3.69 0.01 -1.94; Zr -3.69 0.01 -1.94; Zr 1.85 3.19 -1.94; Zr 1.84 -3.20 -1.94; Zr -1.85 3.19 -1.94; Zr -1.84 -3.20 -1.94"}}, "clean_surface": {"band_edges_on_a_Γ_centred_3x3_mesh_from_the_vacuum_eV": {"r²SCAN+rVV10": [-6.8, -5.26], "HSE06+D3(BJ)": [-7.11, -5.08]}, "the_same_at_the_k_points_of_the_adatom's_runs,_which_can_miss_the_edges": {"r²SCAN+rVV10": [-6.8, -5.27], "HSE06+D3(BJ)": [-7.11, -5.08]}}, "free_atom": {"moment_muB": {"r²SCAN+rVV10": 2.0, "rev-vdW-DF2": 2.0, "PBEsol": 2.0, "HSE06+D3(BJ)": 2.0}}, "notes_on_the_results": {"doubts": ["For the free atom, the program warned in rev-vdW-DF2 of unfinished search."]}, "run_times": ["r²SCAN+rVV10 scan of a sheet's lattice constant in the DFT code (3 atoms): 15 s on 8 vCPUs (AMD EPYC).", "r²SCAN+rVV10 relaxation of a clean slab (48 atoms): 91 s on 16 vCPUs (AMD EPYC).", "search for sites and paths on the learned potential PET-OMat-S v1.0.0 (49 atoms): 64 s on 8 vCPUs (AMD EPYC).", "r²SCAN+rVV10 single points that steer the search in the DFT code, 3 runs (49 atoms): 16 to 18 s each on one H100.", "search for sites and paths on the learned potential PET-OMAD-S v1.0.0, corrected to the DFT points so far, 2 runs (49 atoms): 92 to 102 s each on 8 vCPUs (AMD EPYC, Intel Xeon).", "r²SCAN+rVV10 points that settle a minimum, and its search for lower states, in the DFT code, 2 runs (49 atoms): 33 to 38 s each on one H100.", "r²SCAN+rVV10 points that settle a saddle, and its search for lower states, in the DFT code (49 atoms): 35 s on one H100.", "r²SCAN+rVV10 single point of a clean slab, with the search for lower states, in the DFT code (48 atoms): 120 s on 16 vCPUs (AMD EPYC).", "r²SCAN+rVV10 states of a free atom in the DFT code (1 atoms): 150 s on 8 vCPUs (AMD EPYC).", "r²SCAN+rVV10 single point of a clean slab, for its band edges, in the DFT code (48 atoms): 8 s on one H200.", "r²SCAN+rVV10 single points for the adatom's vibrations in the DFT code, 2 runs (49 atoms): 16 to 18 s each on one H100.", "rev-vdW-DF2 scan of a sheet's lattice constant in the DFT code (3 atoms): 20 s on 8 vCPUs (AMD EPYC).", "rev-vdW-DF2 relaxation of a clean slab, 2 runs (48 atoms): 13 to 60 s each on 16 vCPUs (AMD EPYC).", "rev-vdW-DF2 single point of a clean slab, with the search for lower states, in the DFT code (48 atoms): 45 s on 16 vCPUs (AMD EPYC).", "rev-vdW-DF2 states of a free atom in the DFT code (1 atoms): 288 s on 8 vCPUs (AMD EPYC).", "rev-vdW-DF2 points that settle a minimum, and its search for lower states, in the DFT code (49 atoms): 23 s on one H100.", "rev-vdW-DF2 points that settle a saddle, and its search for lower states, in the DFT code (49 atoms): 39 s on one H100.", "PBEsol scan of a sheet's lattice constant in the DFT code (3 atoms): 11 s on 8 vCPUs (AMD EPYC).", "PBEsol relaxation of a clean slab, 2 runs (48 atoms): 12 to 39 s each on 16 vCPUs (AMD EPYC).", "PBEsol single point of a clean slab, with the search for lower states, in the DFT code (48 atoms): 30 s on 16 vCPUs (AMD EPYC).", "PBEsol states of a free atom in the DFT code (1 atoms): 58 s on 8 vCPUs (AMD EPYC).", "PBEsol points that settle a minimum, and its search for lower states, in the DFT code (49 atoms): 23 s on one H100.", "PBEsol points that settle a saddle, and its search for lower states, in the DFT code (49 atoms): 25 s on one H100.", "HSE06+D3(BJ) single point of a clean slab, with the search for lower states, in the DFT code (48 atoms): 27 s on one H200.", "HSE06+D3(BJ) states of a free atom in the DFT code (1 atoms): 130 s on 8 vCPUs (AMD EPYC).", "HSE06+D3(BJ) single point of a clean slab, for its band edges, in the DFT code (48 atoms): 14 s on one H200.", "HSE06+D3(BJ) single points, with the search for lower states, in the DFT code (49 atoms): 49 s on one H100."]}